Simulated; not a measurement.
{"formula": "Ba2AuGa", "space_group": "P2_1/m", "property": "Bader charges", "method": {"name": "r²SCAN, with Bader's analysis of the density", "program": "our DFT code", "known_error": "In our tests on over 100 crystals, our DFT code's and VASP's mean charges of an element differed by 0.01 e in the median, and by about 0.3 e at most, in perchlorates, where our DFT code's match a calculation with all the electrons."}, "notes": ["A Bader charge is not an oxidation state: in a salt it's usually smaller, and in an alloy it also counts how the atoms share the space.", "Our own script averages the atoms' charges, and gives any maximum of the density on a bond between two like atoms of a non-metal or metalloid to those atoms.", "Electrons between the atoms, as in an electride, count as an atom's unless the density has a maximum there.", "The values leave out spin–orbit coupling."], "structure": {"cell": {"a": 6.195, "b": 4.8, "c": 9.462, "beta": 102.16}, "sites": [["Ba", "2e", 0.2201, 0.25, 0.4224], ["Ba", "2e", 0.7207, 0.25, 0.9328], ["Au", "2e", 0.6721, 0.25, 0.2769], ["Ga", "2e", 0.1803, 0.25, 0.7703]], "relaxed_in": "r²SCAN", "starting_structure": "a calculated one from the Alexandria database"}, "values": {"mean_charges_e": {"Ba": 1.12, "Au": -1.4, "Ga": -0.84}, "mean_basin_volumes_Å3": {"Ba": 32.7, "Au": 38.1, "Ga": 34.0}}, "ground_state": {"method": "r²SCAN", "program": "our DFT code", "energy_above_hull_meV_per_atom": 43, "magnetic_order": "none"}, "run_times": {"this_property": ["Our DFT code, r²SCAN single point with Bader charges (8 atoms, 324 k-points): 15 s on 16 vCPUs (AMD EPYC)."]}}